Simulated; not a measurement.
{"formula": "La3RhO6", "space_group": "R-3", "property": "Seebeck coefficient against doping and temperature", "of": {"carriers": "electrons"}, "method": {"name": "Boltzmann equation at a constant relaxation time, on HSE06's bands with spin–orbit coupling, as our own script fitted them to its levels and r²SCAN's", "program": "The DFT code and BoltzTraP2 26.3.1", "known_error": "In our only tests with gaps over 1 eV in r²SCAN, on three oxides and TiCoSb, whose gaps reach 2.2 eV, it fell short of all 14 measured coefficients, typically by a third."}, "notes": ["BoltzTraP2 interpolated the bands from 39 k-points that symmetry leaves distinct, and misses further points near the edges by about 1 meV.", "Each mass is that of one parabolic band with as many electrons and the same conductivity or Seebeck coefficient.", "The values without an axis are for grains of all orientations side by side.", "While one sign of carrier conducts, the coefficient depends on how the relaxation time changes with energy, and not on its length. The second set of values has scattering in proportion to the density of states, which in doped crystals missed measurements by more, nearly always falling short, and sometimes had the wrong sign.", "Doping only moves the Fermi level in the static crystal's bands, which is crude at 10²¹ per cm³. Phonon drag and polarons are left out, and whether the crystal can be so doped or so heated isn't calculated.", "The remaining notes are on the crystal's structure and ground state.", "In our tests on compounds of Rh, Ir, Pd, Pt or Au with oxygen or a halogen, the gap in r²SCAN was typically 30 to 50% narrower than HSE06's, which may itself be too wide."], "caution": "Some of these results are doubtful; see the notes after them.", "structure": {"cell": {"a": 10.173, "c": 10.376}, "sites": [["La", "18f", 0.0477, 0.2686, 0.1805], ["Rh", "3a", 0, 0, 0], ["Rh", "3b", 0, 0, 0.5], ["O", "18f", 0.0308, 0.194, 0.904], ["O", "18f", 0.0394, 0.1989, 0.3992]], "relaxed_in": "r²SCAN", "starting_structure": "a calculated one from the Alexandria database"}, "values": {"net_doping_per_cm3": [1e+18, 1e+19, 1e+20, 1e+21], "seebeck_coefficient_microvolt_per_K": {"300 K": [-770, -571, -373, -175], "600 K": [-804, -606, -407, -205], "900 K": [-813, -615, -416, -213]}, "seebeck_coefficient_with_scattering_by_density_of_states_microvolt_per_K": {"300 K": [-760, -562, -365, -183], "600 K": [-812, -613, -415, -214], "900 K": [-819, -621, -422, -219]}, "seebeck_coefficient_by_axis_microvolt_per_K": {"a": {"300 K": [-773, -575, -377, -179], "600 K": [-807, -609, -410, -208], "900 K": [-816, -617, -418, -215]}, "c": {"300 K": [-762, -563, -365, -166], "600 K": [-797, -598, -399, -197], "900 K": [-808, -609, -410, -207]}}, "conductivity_over_relaxation_time_1e18_per_ohm_m_s": {"300 K": [0.0031, 0.031, 0.3, 2.8], "600 K": [0.0022, 0.022, 0.21, 2.0], "900 K": [0.0017, 0.017, 0.16, 1.5]}, "conductivity_over_relaxation_time_by_axis_1e18_per_ohm_m_s": {"a": {"300 K": [0.0032, 0.032, 0.31, 2.9], "600 K": [0.0023, 0.023, 0.23, 2.1], "900 K": [0.0018, 0.018, 0.18, 1.7]}, "c": {"300 K": [0.0029, 0.029, 0.28, 2.5], "600 K": [0.0019, 0.019, 0.19, 1.7], "900 K": [0.0014, 0.014, 0.14, 1.3]}}, "fermi_level_above_the_conduction_band_bottom_eV": {"300 K": [-0.18, -0.12, -0.06, 0.0], "600 K": [-0.41, -0.29, -0.17, -0.04], "900 K": [-0.64, -0.46, -0.28, -0.1]}, "conductivity_mass_in_electron_masses": {"300 K": [9.1, 9.1, 9.2, 10], "600 K": [13, 13, 13, 14], "900 K": [17, 17, 17, 18]}, "seebeck_mass_in_electron_masses": {"300 K": [8.5, 8.5, 8.4, 7.7], "600 K": [5.5, 5.5, 5.5, 5.0], "900 K": [4.0, 4.0, 3.9, 3.6]}, "highest_power_factor_over_relaxation_time_1e10_W_per_m_K2_s": {"300 K": 8.5, "600 K": 8.4, "900 K": 7.0}, "doping_at_that_power_factor_per_cm3": {"300 K": 9e+20, "600 K": 1e+21, "900 K": 1e+21}, "seebeck_coefficient_at_that_power_factor_microvolt_per_K": {"300 K": -188, "600 K": -205, "900 K": -213}, "gap_of_these_bands_eV": 3.23}, "ground_state": {"method": "r²SCAN", "program": "dft", "energy_above_hull_meV_per_atom": 61, "magnetic_order": "none"}, "notes_on_the_results": {"notes": ["The electrons are so heavy that they may hop rather than move in bands, which the calculation assumes.", "The bands are r²SCAN's, corrected by a fit to HSE06's own levels at 31 k-points. Near the edges the fit misses a point that is left out of it by about 1 meV, on average.", "The bands have a gap of 3.23 eV, against a gap of 1.67 eV in r²SCAN with spin–orbit coupling. HSE06 places f bands only roughly, so these results would be unreliable if the narrow f bands of La lay near a band edge, which this calculation doesn't tell.", "Within 0.3 eV of their bottom, the conduction bands have minima at the zone-boundary point k = (0.5, 0, 0.5) (3 valleys) and at Γ (one valley, 0.06 eV higher). Here k is in the reciprocal axes of the conventional cell. Valleys with a barrier of under 15 meV between them count as one.", "The highest power factor is sought among the dopings of 10¹⁷ to 10²¹ per cm³ that give the coefficient the carriers' own sign, and leave the Fermi level within 0.5 eV of the gap. At 600 and 900 K it is still rising at one of those limits."]}, "run_times": {"this_property": ["r²SCAN+SOC single point with band energies, 4 runs (20 atoms, 54 k-points): from 22 s (bands at 26 k-points) to 62 s (bands at 36 k-points) on 16 vCPUs, summing to 2.4 min.", "Gaussian-process model of a hybrid's correction to the bands, 3 runs: 1 s each on 4 vCPUs (AMD EPYC), summing to 3 s.", "HSE06+SOC single point with band energies, 4 runs (20 atoms, 3×3×3 k-mesh, light settings): from 2.5 min (bands at 7 k-points) to 3.7 min (bands at 6 k-points) on 32 vCPUs (Intel Xeon), summing to 12 min.", "BoltzTraP2, band interpolation and Boltzmann transport (20 atoms, 10 bands, 39 irreducible k-points): 3 s on 4 vCPUs (AMD EPYC).", "BoltzTraP2, band interpolation and search for valleys (20 atoms, 10 bands, 39 irreducible k-points): 2 s on 4 vCPUs (AMD EPYC).", "Together these used 7.3 vCPU-hours."]}}